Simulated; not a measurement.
{"formula": "LaYGeCl2", "space_group": "P3m1", "property": "electric field gradients and quadrupole couplings", "method": {"name": "r²SCAN+rVV10", "program": "dft", "known_error": "In our tests on 74 crystals, 83 quadrupole couplings of various elements lay typically 10% from the measured ones, and within 25% four times in five, though small ones can be far off."}, "notes": ["The gradients are for atoms at rest. Vzz is the tensor's principal value of largest size. A coupling is the size of eQVzz/h, for the isotope's tabulated quadrupole moment Q (Stone, IAEA, INDC(NDS)-0833, 2021). A site's number counts its element's sites in the structure's order."], "caution": "The crystal's structure or ground state is in some doubt; see the notes after the results.", "structure": {"cell": {"a": 4.235, "c": 9.03}, "sites": [["La", "1a", 0, 0, 0], ["Y", "1b", "1/3", "2/3", 0.3674], ["Ge", "1c", "2/3", "1/3", 0.1917], ["Cl", "1a", 0, 0, 0.5276], ["Cl", "1b", "1/3", "2/3", 0.8193]], "relaxed_in": "r²SCAN+rVV10", "starting_structure": "a calculated one from the Open Quantum Materials Database"}, "values": {"sites": {"La": {"Vzz_1e21_V_per_m2": 3.44, "asymmetry": 0.0, "isotope": "139La", "quadrupole_coupling_size_MHz": 17.1, "highest_NQR_line_MHz": 3.67}, "Y": {"Vzz_1e21_V_per_m2": 2.74, "asymmetry": 0.0}, "Ge": {"Vzz_1e21_V_per_m2": -0.77, "asymmetry": 0.0, "isotope": "73Ge", "quadrupole_coupling_size_MHz": 3.66, "highest_NQR_line_MHz": 0.609}, "Cl1": {"Vzz_1e21_V_per_m2": -3.16, "asymmetry": 0.0, "Vzz_axis": "along c", "isotope": "35Cl", "quadrupole_coupling_size_MHz": 6.24, "highest_NQR_line_MHz": 3.12}, "Cl2": {"Vzz_1e21_V_per_m2": -0.8, "asymmetry": 0.0, "Vzz_axis": "along c", "isotope": "35Cl", "quadrupole_coupling_size_MHz": 1.59, "highest_NQR_line_MHz": 0.793}}}, "ground_state": {"method": "r²SCAN+rVV10", "program": "dft", "energy_above_hull_meV_per_atom": 49, "magnetic_order": "none"}, "notes_on_the_results": {"notes": ["By Löwdin's projections, Cl1's p orbital along the axis of Vzz holds 1.85 electrons, and the two across it 1.81 each on average; Cl2's p orbital along the axis of Vzz holds 1.82 electrons, and the two across it 1.81 each on average. These counts move charge from anions to cations, so they compare only between sites with like neighbours, and to about 0.03 electron. In our tests an imbalance of under 0.2 electron followed the gradient poorly.", "The remaining notes are on the crystal's structure and ground state.", "In r²SCAN+rVV10, a gap as narrow as this crystal's is often half the real one, or less."]}, "run_times": {"this_property": ["r²SCAN+rVV10 single point with electric field gradients (5 atoms, 300 k-points): 14 s on 4 vCPUs (Intel Xeon).", "r²SCAN+rVV10 single point (5 atoms, 300 k-points): 16 s on 4 vCPUs (Intel Xeon).", "Together these used 2.0 vCPU-minutes."]}}